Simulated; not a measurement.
{"formula": "NaLiCO3", "space_group": "P-62m", "property": "second-order optical susceptibility", "method": {"name": "r²SCAN perturbation theory to third order, for the electrons at low frequency with the ions held", "program": "The DFT code, with our own scripts for the figures over directions", "known_error": "In our tests on 17 crystals with gaps over 1.5 eV in r²SCAN, a main entry was typically 15% from the one measured with infrared light and at worst 3 times it, in NaNO₂, and small entries were far rougher."}, "notes": ["The response has local fields but no excitons, and keeps r²SCAN's own gap, which is about 5.0 eV on its k-mesh, though a mesh can miss the band edges.", "d is half of χ⁽²⁾, in Voigt's notation with x along a and z along c. Symmetry, and Kleinman's at low frequency, gives the entries that aren't listed, and all change sign in the inverted crystal.", "A powder's d is Kurtz and Perry's root mean square over orientations, which ignores phase matching. The largest d is a size, without its sign.", "Miller's ratio is the powder's d over the cube of the mean linear susceptibility.", "The remaining notes are on the crystal's structure and ground state.", "The gap in r²SCAN is typically 20 to 30% too narrow, by our tests."], "caution": "Some of these results are doubtful; see the notes after them.", "structure": {"cell": {"a": 8.305, "c": 3.316}, "sites": [["Na", "3f", 0.3476, 0, 0], ["Li", "3g", 0.7129, 0, 0.5], ["C", "1a", 0, 0, 0], ["C", "2d", "1/3", "2/3", 0.5], ["O", "3f", 0.8452, 0, 0], ["O", "6k", 0.2374, 0.4879, 0.5]], "relaxed_in": "r²SCAN", "starting_structure": "a calculated one from the Open Quantum Materials Database"}, "values": {"powder_d_pm_per_V": 0.34, "largest_d_with_pump_and_harmonic_polarised_alike_pm_per_V": 0.49, "light_polarised_for_that_d": "along a", "d_pm_per_V": {"d11": -0.49}, "refractive_indices_for_light_polarised": {"across c": 1.541, "along c": 1.399}, "miller_ratio_pm_per_V": 0.178}, "ground_state": {"method": "r²SCAN", "program": "dft", "energy_above_hull_meV_per_atom": 13, "magnetic_order": "none"}, "notes_on_the_results": {"notes": ["A vibration at Γ is imaginary, at 58i cm⁻¹, so in r²SCAN the crystal would distort, unless zero-point motion or heat holds it. The values are for the structure as it stands.", "The remaining notes are on the crystal's structure and ground state.", "The crystal lies 13 meV per atom above another structure of this formula, a measured one (COD 2004377) in space group P1."]}, "run_times": {"this_property": ["r²SCAN DFPT Raman tensors and χ⁽²⁾ with their ground state (18 atoms, 20 k-points, 63-point k-mesh for the density and further k-points of its own for the field's response): 43 s on 16 vCPUs (Intel Xeon)."]}}